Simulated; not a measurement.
{"formula": "Ba2CaMnO6", "space_group": "C2/c", "property": "magnetic moments under pressure", "method": {"name": "r²SCAN+U (U = 1.7 eV on Mn), from cells of slightly less and more volume with the shape and atoms relaxed, at 0 K", "program": "dft", "known_error": "In our tests of r²SCAN on three strongly magnetic metals, the net moment's fall with pressure was within 12% of the measured one in two of them, but three times too small in YFe₂, and in 29 crystals whose d ln m/d ln V was 1 or more, another meta-GGA found no magnetic order in half, and typically differed by a factor of two in the rest."}, "notes": ["The remaining notes are on the crystal's structure and ground state.", "r²SCAN+U can choose the wrong magnetic order, or give one to a crystal that really has none."], "caution": "The crystal's structure or ground state is in some doubt; see the notes after the results.", "values": {"log_moment_slope_with_log_volume": 0.12, "hydrostatic_bulk_modulus_GPa": 113}, "structure": {"cell": {"a": 10.133, "b": 5.974, "c": 10.146, "beta": 110.92}, "sites": [["Ba", "8f", 0.1259, 0.2438, 0.6249], ["Ca", "4c", 0.25, 0.25, 0], ["Mn", "4e", 0, 0.2418, 0.25], ["O", "8f", 0.1008, 0.4932, 0.3511], ["O", "8f", 0.1131, 0.2359, 0.1358], ["O", "8f", 0.1211, 0.0327, 0.3693]], "relaxed_in": "r²SCAN+U (U = 1.7 eV on Mn)", "starting_structure": "a calculated one from the Open Quantum Materials Database"}, "ground_state": {"method": "r²SCAN+U", "program": "dft", "energy_above_hull_meV_per_atom": 124, "magnetic_order": "ferromagnetic"}, "notes_on_the_results": {"notes": ["With 2% less and more volume (steps of 0.02 in ln V), and the shape and atoms relaxed, in the same magnetic order, the pressure changes by +2.37 and −2.16 GPa, which is a bulk modulus of 113 GPa. Each 1% of volume changes a by 0.33%, b by 0.33% and c by 0.34%, and the angles too.", "The integral of the spin density's size, which is 0.52 μB per atom, changes by −0.23% when squeezed and by +0.24% when stretched, so d ln m/d ln V is 0.12. The net moment doesn't change.", "The remaining notes are on the crystal's structure and ground state.", "The crystal's relaxation began in space group I4/m with 10 atoms in the primitive cell, and didn't keep that symmetry.", "The crystal comes out as a metal with its U, which suits insulators: a U favours moments, and an order of charges or orbitals that would open a gap can be missed."]}, "run_times": {"this_property": ["r²SCAN+U relaxation in a fixed cell, 9 runs (40 atoms, 180 k-points, spin-polarised): from 3.0 min (1 step) to 9.4 min (7 steps) on 16 vCPUs (AMD EPYC), summing to 58 min."]}}